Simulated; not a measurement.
{"formula": "NaZnF3", "space_group": "Pnma", "property": "band gap under pressure", "method": {"name": "r²SCAN, from cells of slightly less and more volume with the shape and atoms relaxed, at 0 K", "program": "dft", "known_error": "In our tests of r²SCAN on nine mostly stiff crystals without moments, the gap's dE/d ln V was on average 1.0 eV from the measured one and its dE/dP 7 meV per GPa, though a soft crystal's error per GPa can be many times that."}, "notes": ["The remaining notes are on the crystal's structure and ground state.", "The gap of a halide in r²SCAN is typically 25 to 35% too narrow, by our tests."], "structure": {"cell": {"a": 5.584, "b": 7.719, "c": 5.364}, "sites": [["Na", "4c", 0.0613, 0.25, 0.4821], ["Zn", "4a", 0, 0, 0], ["F", "4c", 0.4606, 0.25, 0.6087], ["F", "8d", 0.1997, 0.5568, 0.6954]], "relaxed_in": "r²SCAN", "starting_structure": "a measured one from the Crystallography Open Database"}, "values": {"gap_slope_with_pressure_meV_per_GPa": 34.7, "gap_slope_with_log_volume_eV": -2.73, "least_direct_gap_slope_with_log_volume_eV": -2.73, "hydrostatic_bulk_modulus_GPa": 78.6}, "measured": ["Measured: bulk modulus 64.98 GPa (powder, synchrotron X-ray diffraction in a diamond anvil cell)."], "ground_state": {"method": "r²SCAN", "program": "dft", "energy_above_hull_meV_per_atom": 0, "band_gap_eV": 4.64, "magnetic_order": "none"}, "notes_on_the_results": {"notes": ["With 2% less and more volume (steps of 0.02 in ln V), and the shape and atoms relaxed, the pressure changes by +1.64 and −1.51 GPa, which is a bulk modulus of 78.6 GPa. Each 1% of volume changes a by 0.23%, b by 0.36% and c by 0.40%.", "The r²SCAN gap changes by +56 meV when squeezed and by −54 meV when stretched, so dE/d ln V is −2.73 eV and dE/dP is 34.7 meV per GPa.", "The gap stays direct, so the least direct gap has nearly the same slope."]}, "run_times": {"this_property": ["r²SCAN relaxation in a fixed cell, 6 runs (20 atoms, 180 k-points): from 8 s (1 step) to 17 s (4 steps) on 16 vCPUs (AMD EPYC), summing to 75 s.", "r²SCAN single point with band energies, 3 runs (20 atoms, 36 k-points): from 7 s to 9 s (both of those: bands at 54 k-points) on 16 vCPUs (AMD EPYC), summing to 24 s.", "Together these used 26 vCPU-minutes."]}}